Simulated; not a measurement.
{"subject": "Diffusion of one V adatom on V(110)", "series": ["Adatoms on V(110), in which the adatom changes", "V adatoms on metals' bcc (110) faces, in which the substrate's metal changes", "Metals' own adatoms on metals' bcc (110) faces, in which the metal changes"], "substrate": "The cell has V₆₄ and one adatom, in 10.25 × 10.25 Å at 109°, and is 21.7 Å high. It was cut from the bcc crystal (a = 2.959 Å in PBEsol), with close-packed rows along x, and its lowest 32 atoms are held. The clean slab was relaxed in each semilocal method, also from one random shake, which found nothing lower by over 0.02 eV. No other reconstruction was tried, whatever the real face does.", "method": {"PBEsol": "Plane-wave PAW in the DFT code, with a cutoff of 420 eV (the middle of a smooth one), 3 × 3 k-points centred on Γ, Gaussian smearing of 0.15 eV extrapolated to zero, and a dipole correction. Spin is collinear, with a free moment. Each site and saddle is converged to 0.03 eV/Å on DFT's own forces, and each saddle's DFT curvature along its path is negative or nearly zero, unless a doubt says otherwise. Forces had an SCF tolerance of 1e-6 eV an atom, which is looser than the default. Each energy had the default, and the program's search for lower electronic states. In a magnetic slab that search keeps the order of the slab's moments.", "r²SCAN+rVV10": "Converged in the same way at its own lattice constant (+0.6%), with a cutoff of 450 eV. Its points began at PBEsol's, and it had no search of its own for other sites or paths.", "RPBE": "Converged in the same way at its own lattice constant (+2.1%), with a cutoff of 420 eV. Its points began at PBEsol's, and it had no search of its own for other sites or paths.", "search": "The learned potential PET-OMat-S v1.0.0, corrected to this case's 13 PBEsol points, proposed the structures. From 6 unlike places it found 1 site and traced 2 paths between sites, and 2 exchanges with one surface atom, of which DFT followed the lowest if it came within about 0.6 eV of the hops. Every energy here is DFT's, but which sites a saddle joins, and the stability of each point in other directions, rest on that corrected potential.", "left_out": "The energies have no zero-point or thermal part, and no spin–orbit coupling. The cell is neutral, and the surface has no defects but those named."}, "known_errors": ["Against 87 measured barriers on flat faces, mostly of metals, r²SCAN+rVV10's median error is 26% (0.08 eV), more often too high than too low, which misses our mark of 20%. Between cases that share an adatom or a substrate and differ by over 0.1 eV, it has the right order in 169 of 186 pairs, with a mean error of 47% of the mean difference. The measurements have errors too, and those of different laboratories sometimes differ severalfold. On the 67 that all three have, the median errors are 25% in r²SCAN+rVV10, 26% in PBEsol and 19% in RPBE.", "Against 26 measured adsorption energies of metal atoms, nearly all on metals, r²SCAN+rVV10's median error is 26% (0.53 eV; always guessing the measured median gives 15%), and it binds too strongly in 21. That misses our mark of 10%.", "A harder search from other starts, begun on another potential, was made for 24 random cases of this sort. It changed none of 31 barriers by over 0.03 eV, and 2 more had a value in only one of the searches. Rearranged structures are only met by chance, and it met one over 0.1 eV below the usual search's lowest in 1 of those cases. In one its lowest site was 1.6 eV (20%) higher.", "In 15 random cases on flat metals, two more layers with a finer k-mesh and more vacuum changed barriers by a mean of 0.01 eV (2% of their mean size) and at most 0.03 eV, and adsorption energies by a mean of 0.04 eV (1% or less of their mean size) and at most 0.14 eV. In 1 case the larger cell gave no barrier. In one more the two cells' lowest sites were unlike structures, 2.8 eV apart.", "In 11 random cases on flat metals, a wider cell changed barriers by a mean of 0.01 eV (3% of their mean size) and at most 0.07 eV, and adsorption energies by a mean of 0.04 eV (1% of their mean size) and at most 0.11 eV. In one more the two cells' lowest sites were unlike structures, 1.1 eV apart."], "meanings": "An adsorption energy is from the clean slab and the free atom, and is negative where the atom binds. A barrier for hopping is the highest saddle on the lowest route that was found from the adatom's lowest site to a copy of it, less that site's energy. A structure counts as rearranged, and not as a site, if an atom of the slab has left its place, or if the adatom lies over 2 Å below where it would touch the slab from above (by covalent radii).", "doubts": ["Some of these results are doubtful; see the notes after them."], "energies_eV": {"barrier for hopping, in the easiest direction": {"PBEsol": 0.128, "r²SCAN+rVV10": 0.125, "RPBE": 0.105}, "adsorption energy": {"PBEsol": -4.989, "r²SCAN+rVV10": -4.227, "RPBE": -4.122}}, "agreement_between_methods": ["The barrier for hopping spans 0.023 eV among these 3 methods, or 19% of their mean size.", "The adsorption energy spans 0.867 eV among these 3 methods, or 20% of their mean size.", "They agree on the sign of each energy that more than one of them gives."], "rates_per_second": {"about": "At 25, 100, 250 and 400 °C, for crossing one copy of that saddle from the site that its barrier counts from, by transition-state theory with no tunnelling or recrossing. Every method takes PBEsol's prefactors, which treat the adatom alone, on a held slab, as a quantum harmonic oscillator. The prefactors haven't been checked against measurements, and an error of 0.1 eV in a barrier changes a rate 49-fold at 25 °C and 5.6-fold at 400 °C.", "hopping, in the easiest direction": {"prefactor": "2.7e12, 2.7e12, 2.7e12, 2.7e12 (from vibrations of 2.3, 2.4 and 6.0 THz at the site, and 2.2 and 5.4 THz across the saddle)", "note": "The barrier is under 3 kT from 250 °C in PBEsol, r²SCAN+rVV10 and RPBE. The motion is then no longer by separate hops, and the rate is only a scale.", "PBEsol": "1.9e10, 5.1e10, 1.6e11, 3.0e11", "r²SCAN+rVV10": "2.1e10, 5.5e10, 1.7e11, 3.1e11", "RPBE": "4.6e10, 1.0e11, 2.6e11, 4.4e11", "fastest_over_slowest": "2.4, 2, 1.7, 1.5"}}, "routes_in_PBEsol": {"barrier for hopping, in the easiest direction": "Routes of this height span the whole plane. On the corrected potential one of them has 1 move, of 2.6 Å, and advances by (-0.8, 2.4) Å."}, "sites_and_saddles_in_PBEsol": {"lowest site": {"place": "a long bridge (the lattice's own site)", "nearest_neighbours_A": "1 V at 2.25, 1 V at 2.28, 2 V at 2.67", "height_over_the_clean_slab's_outermost_atom_A": 1.64, "most_displaced_atom_of_the_slab": "V, by 0.09 Å", "adatom's_Bader_charge_e": 0.0, "adatom's_Hirshfeld_moment_muB": 1.46, "cell's_moment_muB": 0.93, "change_in_the_work_function_eV": -0.46, "atoms_around_the_adatom_A": "V 0.00 0.00 0.00; V 0.84 1.19 -1.72; V -0.87 -1.22 -1.71; V 1.73 -1.25 -1.60; V -1.76 1.21 -1.60; V -0.02 -0.02 -3.69; V 3.42 1.14 -1.59; V -0.07 3.61 -1.59; V 0.03 -3.65 -1.59; V -3.45 -1.18 -1.59"}, "saddle of the hop": {"energy_over_the_lowest_site_eV": 0.128, "place": "a short bridge", "nearest_neighbours_A": "1 V at 2.23, 1 V at 2.24", "height_over_the_clean_slab's_outermost_atom_A": 1.7, "most_displaced_atom_of_the_slab": "V, by 0.14 Å", "adatom's_Bader_charge_e": 0.05, "adatom's_Hirshfeld_moment_muB": 1.68, "cell's_moment_muB": 1.14, "change_in_the_work_function_eV": -0.49, "adatom's_rough_share_of_the_motion_along_the_path": 0.9, "atoms_around_the_adatom_A": "V 0.00 0.00 0.00; V -1.35 0.02 -1.78; V 1.37 -0.03 -1.77; V 0.38 2.32 -1.63; V -0.36 -2.32 -1.63; V -2.16 2.45 -1.66; V 2.18 -2.45 -1.66; V -0.42 1.23 -3.71; V 0.43 -1.24 -3.71; V -2.91 -2.42 -1.65; V 2.92 2.42 -1.65"}}, "clean_surface": {"work_function_eV": {"PBEsol": 4.88, "r²SCAN+rVV10": 4.93, "RPBE": 4.61}, "top_layer's_d_band_centre_from_the_Fermi_level_eV": {"PBEsol": {"V": 0.76}}, "largest_Hirshfeld_moment_of_an_atom_muB": {"PBEsol": 0.0, "r²SCAN+rVV10": 1.69, "RPBE": 0.61}}, "free_atom": {"moment_muB": {"PBEsol": 5.0, "r²SCAN+rVV10": 5.0, "RPBE": 5.0}, "has_fractional_occupations_in": ["PBEsol"], "note": "Each is that method's lowest state, while the real atom has 3 unpaired electrons (by ASE's table)."}, "notes_on_the_results": {"doubts": ["The methods give the adatom unlike spins at its lowest site, with 1.5 μB in PBEsol, 2.6 μB in r²SCAN+rVV10 and 2.1 μB in RPBE.", "The clean slab is magnetic in r²SCAN+rVV10 (up to 1.69 μB on an atom) and RPBE (up to 0.61 μB on an atom), but not in PBEsol. That magnetism may be an error of the functional, which its values then carry."]}, "run_times": ["r²SCAN+rVV10 relaxation of a bulk metal in the DFT code (1 atoms): 10 s on 8 vCPUs (AMD EPYC).", "r²SCAN+rVV10 relaxation of a clean slab (64 atoms): 3,314 s on 16 vCPUs (AMD EPYC).", "PBEsol relaxation of a bulk metal in the DFT code (1 atoms): 11 s on 8 vCPUs (AMD EPYC).", "PBEsol relaxation of a clean slab, 2 runs (64 atoms): 143 to 254 s each on 16 vCPUs (AMD EPYC).", "search for sites and paths on the learned potential PET-OMat-S v1.0.0 (65 atoms): 242 s on 8 vCPUs (AMD EPYC).", "PBEsol single points that steer the search in the DFT code, 3 runs (65 atoms): 132 to 247 s each on 16 vCPUs (AMD EPYC, AMD EPYC 9755).", "search for sites and paths on the learned potential PET-OMat-S v1.0.0, corrected to the DFT points so far, 2 runs (65 atoms): 191 to 269 s each on 8 vCPUs (AMD EPYC, Intel Xeon).", "PBEsol points that settle a minimum, and its search for lower states, in the DFT code (65 atoms): 363 s on 16 vCPUs (AMD EPYC).", "PBEsol points that settle a saddle, and its search for lower states, in the DFT code (65 atoms): 700 s on 16 vCPUs (Intel Xeon).", "PBEsol single point of a clean slab, with the search for lower states, in the DFT code (64 atoms): 211 s on 16 vCPUs (AMD EPYC).", "PBEsol states of a free atom in the DFT code (1 atoms): 22 s on 8 vCPUs (AMD EPYC).", "PBEsol single points for the adatom's vibrations in the DFT code, 2 runs (65 atoms): 525 to 528 s each on 16 vCPUs (AMD EPYC 9755).", "r²SCAN+rVV10 single point of a clean slab, with the search for lower states, in the DFT code (64 atoms): 367 s on 16 vCPUs (AMD EPYC).", "r²SCAN+rVV10 states of a free atom in the DFT code (1 atoms): 68 s on 8 vCPUs (AMD EPYC).", "r²SCAN+rVV10 points that settle a minimum, and its search for lower states, in the DFT code (65 atoms): 957 s on 16 vCPUs (AMD EPYC).", "r²SCAN+rVV10 points that settle a saddle, and its search for lower states, in the DFT code (65 atoms): 2,876 s on 16 vCPUs (Intel Xeon).", "RPBE relaxation of a bulk metal in the DFT code (1 atoms): 10 s on 8 vCPUs (AMD EPYC).", "RPBE relaxation of a clean slab, 2 runs (64 atoms): 353 to 383 s each on 16 vCPUs (AMD EPYC).", "RPBE single point of a clean slab, with the search for lower states, in the DFT code (64 atoms): 347 s on 16 vCPUs (AMD EPYC).", "RPBE states of a free atom in the DFT code (1 atoms): 31 s on 8 vCPUs (AMD EPYC).", "RPBE points that settle a minimum, and its search for lower states, in the DFT code (65 atoms): 772 s on 16 vCPUs (AMD EPYC).", "RPBE points that settle a saddle, and its search for lower states, in the DFT code (65 atoms): 552 s on 16 vCPUs (AMD EPYC)."]}